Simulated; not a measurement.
{"formula": "LiNO3", "space_group": "R-3c", "property": "relaxed structure and ground state", "method": {"name": "PBE", "program": "dft", "in_general": "The crystal is relaxed with density functional theory in a plane-wave PAW code, using PBE, a GGA functional, with spin. DFT starts from a learned potential's guess (PET-MAD or PET-OMat) where that lies near the starting structure, and from the starting structure too where the guess goes far. A few collinear magnetic orders are tried wherever a moment survives, and the relaxation keeps the starting symmetry unless such an order lowers it. All this is at 0 K, for perfectly ordered crystals, without zero-point energy, spin–orbit coupling, a Hubbard U or long-range dispersion forces."}, "values": {"volume_Å3_per_atom": 10.11, "density_g_per_cm3": 2.26, "formation_energy_eV_per_atom": -0.967, "band_gap_eV": 3.07, "least_direct_gap_eV": 3.43, "magnetic_order": "none"}, "structure": {"cell": {"a": 4.76, "c": 15.457}, "sites": [["Li", "6b", 0, 0, 0], ["N", "6a", 0, 0, 0.25], ["O", "18e", 0.265, 0, 0.25]], "relaxed_in": "PBE", "starting_structure": "a calculated one from the Materials Project", "before_relaxation": {"space_group": "R-3c", "cell": {"a": 4.655, "c": 14.836}, "sites": [["Li", "6b", 0, 0, 0], ["N", "6a", 0, 0, 0.25], ["O", "18e", 0.2702, 0, 0.25]]}}, "notes_on_the_results": {"notes": ["Relaxed LiNO₃: space group R-3c, 10 atoms in the primitive cell, 10.11 Å³ per atom, 2.26 g/cm³", "Neighbours: Li has 6 O at 2.19 Å [LiO₆ octahedron]. N has 3 O at 1.26 Å. O has 1 N at 1.26 Å and 2 Li at 2.19 Å. The shortest Li–Li distance is 3.77 Å.", "Formation energy: −0.967 eV per atom, from bcc Li (space group Im-3m), N₂ molecules and O₂ molecules.", "Magnetism: no moments survive from a start with parallel spins.", "Band gap (PBE): 3.07 eV, indirect, from a point near k = (0.24, 0.38, 1) to Γ. The least direct gap is 3.43 eV, at the zone-boundary point k = (0, 0.5, 1). Here k is in the reciprocal axes of the conventional cell."]}, "run_times": {"this_calculation": ["PBE single point, 2 runs (10 atoms): 3 s (108 k-points, spin-polarised) and 4 s (432 k-points) on 4 vCPUs (AMD EPYC).", "PBE relaxation (10 atoms, 108 k-points, 7 steps): 4 s on 4 vCPUs (AMD EPYC).", "PBE single point with band energies, 3 runs (10 atoms, 108 k-points): from 3 s (bands at 50 k-points) to 4 s (bands at 91 k-points) on 4 vCPUs (AMD EPYC), summing to 10 s.", "Together these used 84 vCPU-seconds."]}}